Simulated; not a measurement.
{"formula": "La6As3Se2S", "space_group": "C2/m", "property": "plasma frequency and Fermi velocity", "method": {"name": "r²SCAN+rVV10", "program": "The DFT code and BoltzTraP2 26.3.1", "known_error": "In our tests on 28 metals, its plasma frequencies missed the measured ones by 13% in the median and were mostly too high, most of all in the magnets Fe and FeSn, at 1.7 and 2.6 times the measured."}, "notes": ["BoltzTraP2 interpolated the bands from 10969 irreducible k-points. The sums over the Fermi surface are at 300 K, without spin–orbit coupling. The plasma frequency is Drude's, unscreened. All electrons are taken to have one mean free path λ, which isn't calculated. Correlations that make electrons heavier are left out."], "values": {"plasma_frequency_eV": 3.97, "rms_fermi_velocity_1e5_m_per_s": 6.75, "resistivity_times_mean_free_path_1e-16_ohm_m2": 21.8, "lowest_plasma_frequency_eV": 3.85, "highest_plasma_frequency_eV": 4.16, "resistivity_times_mean_free_path_along_best_axis_1e-16_ohm_m2": 20.2, "resistivity_times_mean_free_path_along_worst_axis_1e-16_ohm_m2": 22.9}, "structure": {"cell": {"a": 18.772, "b": 4.313, "c": 8.614, "beta": 103}, "sites": [["La", "4i", 0.1647, 0, 0.0879], ["La", "4i", 0.1655, 0, 0.5775], ["La", "4i", 0.4979, 0, 0.7474], ["As", "2a", 0, 0, 0], ["As", "4i", 0.3324, 0, 0.666], ["Se", "4i", 0.3337, 0, 0.1668], ["S", "2c", 0, 0, 0.5]], "relaxed_in": "r²SCAN+rVV10", "starting_structure": "a calculated one from the Alexandria database"}, "ground_state": {"method": "r²SCAN+rVV10", "program": "dft", "energy_above_hull_meV_per_atom": 4, "magnetic_order": "none"}, "notes_on_the_results": {"notes": ["The plasma frequency is 4.16 eV at 17° from a, 3.90 at 17° from the normal to the ab plane and 3.85 along b, with a root mean square of 3.97. On their own k-mesh, these sums have 0.38 states per eV and atom at the Fermi level.", "The resistivity times λ is 20.2 × 10⁻¹⁶ Ω m² at 2° from [10−1], 22.4 at 20° from the normal to the ab plane and 22.9 along b, with a harmonic mean of 21.8."]}, "run_times": {"this_property": ["r²SCAN+rVV10 single point with band energies, 19 runs (12 atoms, 162 k-points): from 20 s (bands at 69 k-points) to 1.8 min (bands at 1,567 k-points) on 16 vCPUs (AMD EPYC), summing to 21 min.", "BoltzTraP2, band interpolation and Boltzmann transport, 4 runs (12 atoms, 5 bands): from 4 s (69 irreducible k-points) to 10 s (1,171 irreducible k-points) on 4 vCPUs (Intel Xeon), summing to 24 s.", "BoltzTraP2, band interpolation and Boltzmann transport, 2 runs (12 atoms, 5 bands): 63 s (4,057 irreducible k-points) and 7.6 min (10,969 irreducible k-points) on 32 vCPUs (AMD EPYC).", "Together these used 10 vCPU-hours."]}}